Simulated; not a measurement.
{"formula": "PdAu4In", "space_group": "C2/m", "property": "electric field gradients and quadrupole couplings", "method": {"name": "r²SCAN", "program": "our DFT code", "known_error": "These runs use's own PAW data, which differ from the ground state's."}, "notes": ["The gradients are for atoms at rest. Vzz is the tensor's principal value of largest size. A coupling is the size of eQVzz/h, for the isotope's tabulated quadrupole moment Q (Stone, IAEA, INDC(NDS)-0833, 2021). A site's number counts its element's sites in the structure's order.", "Spin–orbit coupling is left out, which can move the gradients at and beside Au and In. In our tests it moved some heavy elements' by next to nothing, and Bi's in Bi₂Se₃ by over half."], "caution": "Some of these results are doubtful; see the notes after them.", "structure": {"cell": {"a": 9.467, "b": 4.169, "c": 5.734, "beta": 111.51}, "sites": [["Pd", "2a", 0, 0, 0], ["Au", "4i", 0.3343, 0, 0.6695], ["Au", "4i", 0.3351, 0, 0.1628], ["In", "2c", 0, 0, 0.5]], "relaxed_in": "r²SCAN", "starting_structure": "a calculated one from the Alexandria database"}, "values": {"sites": {"Pd": {"Vzz_1e21_V_per_m2": 4.78, "asymmetry": 0.04, "isotope": "105Pd", "quadrupole_coupling_size_MHz": 76.3, "highest_NQR_line_MHz": 22.9}, "Au1": {"Vzz_1e21_V_per_m2": 7.35, "asymmetry": 0.65, "Vzz_axis": "at 64° to its shortest bond (to Au)", "isotope": "197Au", "quadrupole_coupling_size_MHz": 97.2, "highest_NQR_line_MHz": 51.9}, "Au2": {"Vzz_1e21_V_per_m2": -8.21, "asymmetry": 0.15, "Vzz_axis": "at 42° to its shortest bond (to Au)", "isotope": "197Au", "quadrupole_coupling_size_MHz": 109, "highest_NQR_line_MHz": 54.5}, "In": {"Vzz_1e21_V_per_m2": -4.02, "asymmetry": 0.19, "isotope": "115In", "quadrupole_coupling_size_MHz": 75.0, "highest_NQR_line_MHz": 12.5}}}, "ground_state": {"method": "r²SCAN", "program": "our DFT code", "energy_above_hull_meV_per_atom": 20, "magnetic_order": "none"}, "notes_on_the_results": {"notes": ["At Au1, a coarser mesh of k-points changes the gradient by 7%.", "At Au2, a coarser mesh of k-points changes the gradient by 5%.", "By Löwdin's projections in our DFT code, Au1's d orbitals hold 9.72 electrons, and dxy + dx²−y² − (dxz + dyz)/2 − dz² is +0.02, with z along the axis of Vzz; Au2's d orbitals hold 9.74 electrons, and dxy + dx²−y² − (dxz + dyz)/2 − dz² is −0.02, with z along the axis of Vzz. These counts move charge from anions to cations, so they compare only between sites with like neighbours, and to about 0.03 electron. A positive imbalance makes Vzz more positive, but uneven p orbitals, which aren't counted, often outweigh it.", "The gradient at Pd is what is left of large parts that cancel. In our repeats of gradients over 0.3 × 10²¹ V/m² that passed our other checks, our DFT code's and VASP's sizes differed by over a quarter at 3 of 36 sites of Pd.", "The gradient at Au1 and Au2 is less sure than the known error says. Those of linear gold(I) were 11 to 38% too small, and those of square-planar gold(III) up to 1.9 mm/s off, most of all where the measured one is near zero.", "At Pd and In, a coarser mesh of k-points may change the gradient by up to a quarter, or by 0.04 × 10²¹ V/m² where it is small."]}, "run_times": {"this_property": ["Our DFT code, r²SCAN single point with electric field gradients (6 atoms, 3,840 k-points): 66 s on 16 vCPUs (Intel Xeon).", "Our DFT code, r²SCAN single point with electric field gradients on a coarser k-mesh as a check (6 atoms, 1,760 k-points): 42 s on 4 vCPUs (Intel Xeon).", "Our DFT code, r²SCAN single point (6 atoms, 972 k-points): 53 s on 4 vCPUs (AMD EPYC).", "Together these used 24 vCPU-minutes."]}}